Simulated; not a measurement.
{"formula": "BaNdGaO4", "space_group": "P2_12_12_1", "property": "point defect", "of": {"defect": "Zr on Nd's site"}, "method": {"name": "DD-RSH-CAM supercell at one k-point, with the atoms held where r²SCAN left them after a search in PBEsol, and corrected for its size", "program": "VASP 6.6.1, with our DFT code for the band gap and the permittivities, and pydefect 0.10.1 for the correction", "known_error": "Seventeen donors' levels were 0.19 eV from measured ones on average, but the six deeper than 0.1 eV were 0.4 off and the worst 1.7."}, "notes": ["Charges from +1 to −1 were calculated, in a supercell of 112 atoms whose images lie 12.2 Å apart. There, at one mean-value k-point, away from Γ, VASP relaxed eleven defect structures with PBEsol, and then, with r²SCAN, the best at each charge that the defect held. A relaxation stops, often at its first step in the second functional, once it is predicted to gain under 4 meV more in the first or 8 meV in the second, and that gain is counted. One that runs out of steps may have up to 50 meV left. The size correction (after Kumagai and Oba) uses a static permittivity of 17.2 to 19.2 by axis.", "Where Zr has a partly filled d or f shell, its levels are less sure, since its structures and spins come from semilocal functionals, and a hybrid too can misplace such a shell.", "Each charge's spin was chosen at a k-point that splits degenerate levels, and in PBEsol unless another came close there, so a higher one may be the true one. Only the nearest neighbours are listed, so longer bonds may be left out.", "In our tests on nine oxides of Zn, Cd or main-group metals, DD-RSH-CAM's gap was always wider than the measured one, by 0.7 eV on average. So this gap may be too wide, and levels may lie nearer one edge or both than is given.", "The remaining notes are on the crystal's structure and ground state.", "Nd is calculated as trivalent, with its 4f electrons held in the core, so their moment and levels are left out. Its PAW file is pslibrary's, regenerated with an added f projector that was set by agreement with VASP.", "The gap in r²SCAN is usually too narrow, but the 4f levels that are left out, above all Pr's and Tb's, can really lie inside a wide gap, and make the real one narrower still."], "structure": {"cell": {"a": 5.861, "b": 7.113, "c": 9.942}, "sites": [["Ba", "4a", 0.0058, 0.0797, 0.4211], ["Nd", "4a", 0.0136, 0.2476, 0.7996], ["Ga", "4a", 0.0134, 0.5347, 0.4172], ["O", "4a", 0.0009, 0.9017, 0.9227], ["O", "4a", 0.1648, 0.7504, 0.4707], ["O", "4a", 0.2436, 0.4469, 0.3036], ["O", "4a", 0.2445, 0.9859, 0.183]], "relaxed_in": "r²SCAN", "starting_structure": "a measured one from the Crystallography Open Database"}, "values": {"host_band_gap_eV": 6.75, "stable_charges": [1, -1], "transition_levels": [{"charges": "+1/-1", "above_valence_band_eV": 5.06, "below_conduction_band_eV": 1.68}]}, "ground_state": {"method": "r²SCAN", "program": "our DFT code", "energy_above_hull_meV_per_atom": 0, "magnetic_order_without_4f_moments": "none"}, "notes_on_the_results": {"notes": ["VASP then ran DD-RSH-CAM on four of the defect's structures and on the perfect cell, with the atoms held. Those are the states that were stable in r²SCAN or might become so, with any other spin that lay lowest in PBEsol but that neither of the two could hold, and the hybrid hasn't tested any other charge. The valence-band top is the perfect cell's highest level, moved by r²SCAN's step from its k-point to the true top, and the gap of 6.7 eV is DD-RSH-CAM's by our DFT code. The 4f electrons of Nd are held in the core, so any band edge, level or trapping that they would bring is left out. DD-RSH-CAM's share of exact exchange falls from 100% at short range to 25% at long range, which is the inverse of the crystal's electronic permittivity, and is half way between at 0.3 Å.", "As the Fermi level rises through the gap, the defect's charge goes from +1 to −1. (+1/−1) lies 5.06 eV above the valence-band top and 1.68 eV below the conduction-band bottom. It takes more than one electron at once (negative U), and there the charge 0 lies 0.39 eV higher.", "Counting from the valence-band top, the study from r²SCAN's energies, in HSE06's gap of 5.5 eV, has (+1/−1) at 4.06 eV. That puts (+1/−1) 1.41 eV below HSE06's conduction-band bottom.", "At a charge of +1, it has 7 O at 2.11 to 2.45 Å, where Nd had 8 O at 2.34 to 2.75 Å (of which 1 O is now 3.00 Å away). At a charge of −1, it has 6 O at 1.99 to 2.32 Å, where Nd had 8 O at 2.34 to 2.75 Å (of which 2 O are now 2.81 to 3.11 Å away), and lies 0.3 Å off the site, and 2 O atoms have moved 0.7 to 0.8 Å off their sites."]}, "run_times": {"this_property": ["Our DFT code, r²SCAN DFPT permittivity and Born charges with their ground state (28 atoms, 24 k-points, 96-point k-mesh for the field's response in a reduced basis): 2.1 min on 16 vCPUs (AMD EPYC).", "Our DFT code, RPA@r²SCAN dielectric matrix at one q-point with its ground state (28 atoms, 2 k-points, 1,729 empty bands, 150 eV screening cutoff): 2.1 min on 16 vCPUs (Intel Xeon).", "Our DFT code, DD-RSH-CAM single point (28 atoms, 18 k-points): 97 s on 16 vCPUs (AMD EPYC).", "Our DFT code, DD-RSH-CAM's screened stand-in single point with band energies (28 atoms, 18 k-points, bands at 2 k-points): 2.5 min on 16 vCPUs (AMD EPYC).", "Our DFT code, r²SCAN single point (28 atoms, 24 k-points): 18 s on 4 vCPUs (AMD EPYC).", "Our DFT code, HSE06 single point with band energies (28 atoms, 18 k-points, bands at 2 k-points): 4.8 min on 16 vCPUs (Intel Xeon).", "Our DFT code, r²SCAN single point with band energies (28 atoms, 60 k-points, bands at 4 k-points): 39 s on 4 vCPUs (AMD EPYC).", "Our DFT code, r²SCAN DFPT Γ-point phonons, permittivity and Born charges with their ground state (28 atoms, 24 k-points, 96-point k-mesh for the field's response in a reduced basis): 17 min on 16 vCPUs (AMD EPYC).", "pydefect, finite-size charge corrections, 20 runs: 2 to 3 s each on 4 vCPUs, summing to 52 s.", "Its runs, timed or not, include those on the perfect crystal, and the semilocal search for the defect's structures."]}}